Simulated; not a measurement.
{"reaction": "TiCp(OiPr)3 → TiCp(OiPr)2 + OiPr", "what": "Loss of OiPr from (cyclopentadienyl)triisopropoxotitanium as a radical, in the gas", "ligands": {"Cp": "cyclopentadienyl", "OiPr": "isopropoxo"}, "about": "Each species is calculated as one uncharged molecule in vacuum, in its lowest form found, whatever its form in a real solid, liquid or vapour. Molecules are chosen to fill series, and some have never been made.", "series": ["Loss of OiPr from MCp(OiPr)3 as a radical, in the gas", "Loss of X from TiCpX3 as a radical, in the gas", "Loss of OiPr from Ti(OiPr)3Z as a radical, in the gas", "Loss of OiPr from Ti(OiPr)ₙCp₄₋ₙ as a radical, in the gas"], "method": {"program": "The DFT code, in Gaussian basis sets, with all electrons and scalar relativity (X2C).", "structures": "Shapes, conformers and spins were searched with the learned potential OrbMol-v2. The lowest few of each spin were then relaxed in PBE0-D3(BJ), which also gave the harmonic vibrations. That used x2c-TZVPPall on C and H, and the energies' basis on other atoms.", "energies": "Single points on those structures, each with a search for lower electronic states, in x2c-TZVPPall (quadruple zeta from K on) with added diffuse functions, and with no counterpoise correction. Open shells are unrestricted, and so is a singlet where that lowers it. Each species has the spin that is lowest in ωB97M-V, which is the main method. ωB97M(2) is a double hybrid. Its second-order term can fail badly for a partly filled d shell, above all in the first row.", "thermal_terms": "An ideal gas at 1 bar, of rigid rotors with PBE0-D3(BJ)'s unscaled harmonic vibrations. The entropy of modes under about 100 cm⁻¹ is damped by Grimme's formula. Only one conformer counts, so entropies and free energies of floppy molecules are rough. All the methods share these terms, and the spin–orbit shift.", "charges_and_bond_orders": "Intrinsic charges and spin populations come from the DFT code's own form of intrinsic atomic orbitals, and bond orders are Wiberg–Mayer indices in similar orbitals.", "spin_orbit_coupling": "Only degenerate radicals' first-order lowering is counted, from their PBE0 orbitals, or for a free atom from the DFT code's built-in PBE atom."}, "check_against_measurements": "This reaction counts as unchecked, as the check had too few cases like it. On 30 measured transition metals' bond enthalpies (nearly all to F, Cl or methyl, and none of them to Zr or Hf), ωB97M-V is off by a mean of 18 kJ/mol (4.8%), and passes the marks that were set beforehand.", "check_of_the_search": "Of 139 random reactions that were searched again, with 2.5 times the effort and other random starts, 0 of 263 species and 2 of 32 saddles came out over 4 kJ/mol lower. The largest fall in a barrier was 41 kJ/mol (13%). The reaction enthalpies moved by a mean of 0.1 kJ/mol (0.04%). That leaves out 1 whose repeat hadn't ended.", "products_less_reactants": {"enthalpy_at_298_K_kJ_per_mol": {"ωB97M-V": 342.9, "PBE0-D3(BJ)": 341.3, "r²SCAN-D4": 365.7, "ωB97M(2)": 371.6}, "agreement": "The 4 values agree on its sign. They span 30 kJ/mol, or 9% of ωB97M-V's.", "its_parts_kJ_per_mol": {"ωB97M-V electronic energy": 353.5, "spin–orbit shift": 0.0, "PBE0-D3(BJ) zero-point energy": -11.0, "heating to 298 K": 0.4}, "PBE0-D3(BJ)_entropy_at_298_K_J_per_mol_K": 193, "ωB97M-V_Gibbs_energy_at_1_bar_kJ_per_mol": {"298 K": 285, "500 K": 244, "700 K": 203}, "D3(BJ)_dispersion's_part_of_PBE0's_value_kJ_per_mol": 22.5}, "the_broken_bond_in_PBE0-D3(BJ)": {"ligand": "OiPr", "distances_Å": {"Ti–O": 1.829}, "bond_order": 0.91, "relaxed_force_constant_N_per_m": 299, "ligand's_intrinsic_charge_e": -0.39, "ligand's_Bader_charge_e": -0.59, "electronic_energy_to_part_the_unrelaxed_fragments_kJ_per_mol": 406, "their_relaxation_afterwards_kJ_per_mol": {"the rest": -49, "the ligand": -5}}, "ceilings_on_the_rate": {"method": "A rough ceiling, as no path was searched: the equilibrium constant, times the rate at which the two products would rejoin if every collision of hard spheres 5 Å across did so, and at most kT/h. A barrier to rejoining, a change of spin or the need to line up makes the real rate lower, perhaps by powers of ten. It's the forward rate alone, in the high-pressure limit, so a small molecule at a reactor's pressure can be far slower, and a surface far faster. The rates aren't checked against measurements, and an error of 10 kJ/mol changes one 8-fold at 300 °C. The methods share their entropies, whose error can be tenfold too, and isn't in the spread.", "200 °C": {"log10_of_the_rate_per_s": {"ωB97M-V": -17.8, "PBE0-D3(BJ)": -17.6, "r²SCAN-D4": -20.3, "ωB97M(2)": -21.0}, "spread_across_methods_in_powers_of_ten": 3.3, "in_ωB97M-V": {"set_by": "the products' parting", "ΔH_kJ_per_mol": 341, "log10_of_the_prefactor_of_exp(−ΔH/RT)_per_s": 19.9}}, "300 °C": {"log10_of_the_rate_per_s": {"ωB97M-V": -11.1, "PBE0-D3(BJ)": -11.0, "r²SCAN-D4": -13.2, "ωB97M(2)": -13.8}, "spread_across_methods_in_powers_of_ten": 2.8, "in_ωB97M-V": {"set_by": "the products' parting", "ΔH_kJ_per_mol": 340, "log10_of_the_prefactor_of_exp(−ΔH/RT)_per_s": 19.9}}, "400 °C": {"log10_of_the_rate_per_s": {"ωB97M-V": -6.5, "PBE0-D3(BJ)": -6.4, "r²SCAN-D4": -8.3, "ωB97M(2)": -8.7}, "spread_across_methods_in_powers_of_ten": 2.4, "in_ωB97M-V": {"set_by": "the products' parting", "ΔH_kJ_per_mol": 339, "log10_of_the_prefactor_of_exp(−ΔH/RT)_per_s": 19.8}}}, "species": [{"species": "TiCp(OiPr)3", "name": "(cyclopentadienyl)triisopropoxotitanium", "formula": "C14H26O3Ti", "spin": "singlet", "starts_relaxed": {"by the learned potential": 52, "by DFT, until clearly higher": 2}, "in_PBE0-D3(BJ)": {"bonds_to_the_centre": [{"ligand": "Cp", "count": 1, "binds": "by 5 of its 5 possible donor atoms", "distances_Å": {"Ti–C": [2.378, 2.383, 2.387, 2.389, 2.391]}, "sum_of_those_bonds'_orders": 1.08, "ligand's_intrinsic_charge_e": -0.35}, {"ligand": "OiPr", "count": 2, "distances_Å": {"Ti–O": 1.797}, "bond_order": 0.99, "relaxed_force_constant_N_per_m": 341, "ligand's_intrinsic_charge_e": -0.34}, {"ligand": "OiPr", "count": 1, "distances_Å": {"Ti–O": 1.829}, "bond_order": 0.91, "relaxed_force_constant_N_per_m": 299, "ligand's_intrinsic_charge_e": -0.39}], "angles_degrees": {"Cp–Ti–O": [112, 116], "O–Ti–O": [103, 105]}, "centre's_charge_e": {"intrinsic": 1.43, "Bader": 2.19}, "dipole_moment_D": 1.15, "highest_filled_level_eV": -6.84, "orbital_gap_eV": 6.13, "zero_point_energy_kJ_per_mol": 996.0, "entropy_at_298_K_J_per_mol_K": 658, "strongest_harmonic_infrared_bands_[cm⁻¹,km/mol]": [[825, 201], [1012, 206], [1044, 298], [1174, 289], [1193, 308]], "atoms_Å": "Ti 0.000 0.000 0.000; C 2.107 0.670 -0.891; C 2.337 0.233 0.426; C 1.658 1.102 1.301; C 1.023 2.095 0.522; C 1.298 1.828 -0.830; H 2.456 0.187 -1.790; H 2.865 -0.663 0.711; H 1.607 1.009 2.375; H 0.395 2.889 0.895; H 0.922 2.385 -1.675; C -1.892 1.165 -3.251; C -0.766 0.182 -2.984; C -0.902 -1.082 -3.810; O -0.747 -0.146 -1.628; H -1.912 1.458 -4.303; H -1.769 2.061 -2.641; H -2.851 0.710 -2.997; H 0.189 0.663 -3.244; H -0.896 -0.850 -4.877; H -0.079 -1.767 -3.600; H -1.840 -1.588 -3.571; C -0.401 -3.506 1.916; C -0.639 -2.734 0.633; C -0.575 -3.624 -0.593; O 0.335 -1.718 0.529; H -0.453 -2.841 2.778; H -1.148 -4.293 2.040; H 0.590 -3.966 1.895; H -1.639 -2.278 0.681; H -1.330 -4.411 -0.541; H -0.746 -3.037 -1.495; H 0.410 -4.092 -0.663; C -3.190 1.637 2.074; C -1.790 1.079 2.247; C -1.713 0.060 3.368; O -1.378 0.497 1.046; H -3.887 0.829 1.840; H -3.526 2.133 2.987; H -3.215 2.357 1.256; H -1.110 1.911 2.486; H -2.005 0.505 4.321; H -0.697 -0.328 3.462; H -2.379 -0.779 3.157"}}, {"species": "TiCp(OiPr)2", "name": "(cyclopentadienyl)diisopropoxotitanium", "formula": "C11H19O2Ti", "spin": "doublet", "⟨S²⟩_in_ωB97M-V": 0.752, "starts_relaxed": {"by the learned potential": 40, "by DFT, until clearly higher": 2}, "in_PBE0-D3(BJ)": {"bonds_to_the_centre": [{"ligand": "Cp", "count": 1, "binds": "by 5 of its 5 possible donor atoms", "distances_Å": {"Ti–C": [2.349, 2.368, 2.371, 2.379, 2.382]}, "sum_of_those_bonds'_orders": 1.05, "ligand's_intrinsic_charge_e": -0.45}, {"ligand": "OiPr", "count": 2, "distances_Å": {"Ti–O": 1.802}, "bond_order": 0.98, "relaxed_force_constant_N_per_m": 363, "ligand's_intrinsic_charge_e": -0.39}], "angles_degrees": {"Cp–Ti–O": [123, 124], "O–Ti–O": [113]}, "centre's_charge_e": {"intrinsic": 1.22, "Bader": 1.83}, "centre's_intrinsic_spin_population": 1.05, "dipole_moment_D": 0.24, "highest_filled_level_eV": -5.15, "orbital_gap_eV": 4.42, "zero_point_energy_kJ_per_mol": 737.0, "entropy_at_298_K_J_per_mol_K": 551, "strongest_harmonic_infrared_bands_[cm⁻¹,km/mol]": [[812, 160], [1048, 276], [1204, 761], [1228, 137], [3125, 150]], "atoms_Å": "Ti 0.000 0.000 0.000; C -1.488 0.517 -1.783; C -1.544 1.577 -0.857; C -0.271 2.189 -0.807; C 0.561 1.518 -1.732; C -0.184 0.482 -2.325; H -2.293 -0.160 -2.025; H -2.399 1.848 -0.257; H 0.005 3.036 -0.198; H 1.602 1.735 -1.917; H 0.181 -0.229 -3.051; C -2.461 0.510 2.962; C -2.215 -0.733 2.126; C -3.419 -1.094 1.276; O -1.090 -0.553 1.324; H -3.302 0.363 3.642; H -2.686 1.362 2.315; H -1.576 0.752 3.552; H -2.008 -1.571 2.806; H -3.206 -1.976 0.670; H -3.672 -0.269 0.605; H -4.289 -1.306 1.901; C 3.878 0.172 0.266; C 2.994 -0.993 -0.140; C 3.176 -1.363 -1.601; O 1.659 -0.691 0.125; H 4.933 -0.071 0.124; H 3.718 0.422 1.316; H 3.642 1.052 -0.336; H 3.265 -1.864 0.474; H 2.512 -2.186 -1.870; H 2.943 -0.509 -2.241; H 4.205 -1.670 -1.799"}}, {"species": "OiPr", "name": "isopropoxyl radical", "formula": "C3H7O", "smiles": "CC(C)[O]", "spin": "doublet", "⟨S²⟩_in_ωB97M-V": 0.754}], "run_times": ["search over shapes, conformers and spins, with the learned potential OrbMol-v2, 3 runs (11 to 44 atoms): 14 to 923 s each on 4 vCPUs (AMD EPYC).", "PBE0-D3(BJ) relaxations and vibrations, in the DFT code, 2 runs (33 to 44 atoms): 1,152 to 2,261 s each on 16 vCPUs (AMD EPYC, Intel Xeon).", "single points in four functionals, with PBE0's charges and bond orders, in the DFT code, 2 runs (33 to 44 atoms): 649 to 859 s each on 16 vCPUs (AMD EPYC, Intel Xeon).", "PBE0-D3(BJ) relaxations and vibrations, in the DFT code (11 atoms): 35 s on 4 vCPUs (AMD EPYC).", "single points in four functionals, with PBE0's charges and bond orders, in the DFT code (11 atoms): 49 s on 4 vCPUs (AMD EPYC).", "PBE0-D3(BJ) single points of the two unrelaxed fragments, in the DFT code (33 atoms): 38 s on 16 vCPUs (AMD EPYC)."]}